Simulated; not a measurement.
{"formula": "BiRu2O6", "space_group": "P-31m", "property": "surface energy and band edges", "of": {"face": "(0 0 0 1)", "terminations": ["Bi, with 3 O at 1.40 Å beneath it as cut", "3 O, with 2 Ru at 1.07 Å beneath it as cut"]}, "method": {"name": "r²SCAN on a slab", "program": "dft", "known_error": "Magnets with a gap are untested, and on ten faces of other crystals ionisation energies were on average 0.8 eV too low in r²SCAN and 0.4 eV off in HSE06, and up to 1.7 and 1.1 too low."}, "notes": ["Those differ slightly, which adds to the error of any difference between the runs, and can by itself fail a check.", "The slab was started in the crystal's magnetic order, and no other was tried at the face.", "The band edges given are the crystal's own.", "The surface stress is rough: in our test on one face of a metal, it went from 0.8 to 1.9 N/m with the mesh and the thickness.", "The moments are sizes, for each element's outermost atoms, however deep those lie. Each is within a sphere whose radius is about 0.4 of its atom's shortest bond, so a change in that bond at the face changes the value by that alone.", "The cut breaks 12.8 Bi–O (2.35 Å) bonds per nm², for the two new faces together.", "The slab's two sides differ, so its energy and stress are their means, and any pair of numbers is in the order of the terminations.", "The slab's atoms weren't shaken in DFT, so any distortion that orders the orbitals at the face may have been missed. In our tests with a U on six faces whose ions have a choice of orbitals, shaking lowered two surface energies, by 12 and 23%.", "The slab is bare and stoichiometric. A learned potential (PET-OMat) chose its cut and starting positions, from which r²SCAN relaxed it, with its middle held. A reconstruction may have been missed.", "The remaining notes are on the crystal's structure and ground state.", "The ground state's two gaps alone don't show whether spin–orbit coupling has inverted the bands.", "The magnetic orders were compared without spin–orbit coupling, which is strong on Ru, and can change which is lowest.", "r²SCAN can choose the wrong magnetic order, or give one to a crystal that really has none."], "caution": "Some of these results are doubtful; see the notes after them.", "values": {"mean_surface_energy_J_per_m2": 0.88, "ionisation_energy_eV": [2.83, 7.92], "electron_affinity_eV": [2.63, 7.72], "work_function_eV": [2.69, 7.78], "mean_tensile_surface_stress_averaged_over_directions_N_per_m": 0.7, "outer_atoms_move_out_from_slab_middle_A": [{"Bi": -0.32}, {"O": 0.02}], "moment_within_spheres_of_topmost_atoms_μB": [{"Ru": 0.97}, {"Ru": 1.48}], "their_moment_within_spheres_in_the_crystal_μB": [{"Ru": 1.29}, {"Ru": 1.29}]}, "structure": {"cell": {"a": 5.198, "c": 4.924}, "sites": [["Bi", "1a", 0, 0, 0], ["Ru", "2d", "1/3", "2/3", 0.5], ["O", "6k", 0.3643, 0, 0.2838]], "relaxed_in": "r²SCAN", "starting_structure": "a calculated one from the Alexandria database", "slab": {"atoms": 54, "thickness_A": 29.5, "surface_cell": {"a": 5.2, "b": 5.2, "gamma": 120.0}}}, "ground_state": {"method": "r²SCAN", "program": "dft", "energy_above_hull_meV_per_atom": 28, "magnetic_order": "antiferromagnetic"}, "notes_on_the_results": {"notes": ["The slab has no gap. That may be because its faces have states of their own or charge passes between them, but also because its d or f electrons have filled other orbitals than in the crystal, so all its values are doubtful.", "A calculation of the band edges in HSE06 failed.", "The surface stress isn't converged with thickness: a thinner slab gives 1.1 N/m.", "The values leave out spin–orbit coupling, which takes the crystal's gap from 0.20 to 0.12 eV, and can move both band edges. If it inverts the bands, the real face may have states that cross the gap.", "Another cut of this face gives 0.66 J/m².", "The remaining notes are on the crystal's structure and ground state.", "Without a U, the gap in r²SCAN of a compound with moments on an open d shell can be several times too narrow."]}, "run_times": {"this_property": ["The learned potential PET-OMat, first guess at the structure, which DFT may not use (18 atoms): 8 s on 4 vCPUs (AMD EPYC).", "The learned potential PET-OMat, screening and relaxations of candidate slabs, 4 runs: from 1.7 min (at most 96 atoms, 1 face) to 5.3 min (at most 200 atoms, 4 faces) on 16 vCPUs, summing to 14 min.", "r²SCAN single point, 3 runs (spin-polarised): from 25 s (18 atoms, 144 k-points) to 3.7 min (72 atoms, 8 k-points, cell with vacuum) on 4 vCPUs, summing to 5.6 min.", "r²SCAN single point (54 atoms, 121 k-points, spin-polarised, cell with vacuum): 7 s on one H100 GPU.", "r²SCAN single point, 10 runs (spin-polarised): from 39 s (36 atoms, 16 k-points, cell with vacuum) to 11 min (108 atoms, 55 k-points, cell with vacuum) on 16 vCPUs, summing to 47 min.", "r²SCAN single point (18 atoms, 847 k-points, spin-polarised): 25 s on 16 vCPUs (AMD EPYC).", "r²SCAN single point, 4 runs (spin-polarised): from 59 s (18 atoms, 198 k-points) to 2.8 min (36 atoms, 121 k-points, cell with vacuum) on 4 vCPUs (Intel Xeon 6975P-C), summing to 7.3 min.", "r²SCAN single point (72 atoms, 24 k-points, spin-polarised, cell with vacuum): 8 s on one H100 GPU.", "r²SCAN relaxation in a fixed cell (36 atoms, 25 k-points, spin-polarised, cell with vacuum, 7 steps): 6 s on one H100 GPU.", "r²SCAN relaxation in a fixed cell, 2 runs (spin-polarised, cell with vacuum): 41 s (36 atoms, 49 k-points, 3 steps) and 3.7 min (72 atoms, 15 k-points, 9 steps) on 16 vCPUs (AMD EPYC).", "r²SCAN relaxation in a fixed cell, 7 runs (spin-polarised, cell with vacuum): from 2.7 min (54 atoms, 49 k-points, 6 steps) to 15 min (144 atoms, 10 k-points, 8 steps) on 16 vCPUs (Intel Xeon), summing to 54 min.", "HSE06 single point with band energies (18 atoms, 48 k-points, bands at 6 k-points, spin-polarised): 59 s on 16 vCPUs (AMD EPYC).", "PBEsol+U single point, 3 runs (18 atoms, 12 k-points, spin-polarised): 9 to 27 s each on 4 vCPUs (AMD EPYC), summing to 52 s.", "PBEsol+U search for the lowest filling of the orbitals (18 atoms, 12 k-points, spin-polarised, light settings): 3.7 min on 4 vCPUs (AMD EPYC).", "PBEsol+U single point, 4 runs (18 atoms, 12 k-points, spin-polarised): 7 to 12 s each on 4 vCPUs (AMD EPYC), summing to 37 s.", "HSE06 single point with band energies, 3 runs (18 atoms, 48 k-points, spin-polarised): from 3.3 min (bands at 6 k-points) to 8.5 min (bands at 21 k-points) on 16 vCPUs, summing to 19 min.", "r²SCAN single point with band energies, 2 runs (18 atoms, bands at 1 k-point, spin-polarised): 12 s (48 k-points) and 13 s (108 k-points) on 4 vCPUs (Intel Xeon 6975P-C).", "r²SCAN single point with band energies, 2 runs (spin-polarised, cell with vacuum): 9.8 min (144 atoms, 12 k-points, bands at 14 k-points) and 15 min (108 atoms, 24 k-points, bands at 18 k-points) on 16 vCPUs (Intel Xeon).", "HSE06 single point, with its SCF unconverged, 2 runs (36 atoms, 16 k-points, spin-polarised, cell with vacuum): 5.3 to 14 min each on 16 vCPUs (Intel Xeon).", "HSE06 single point, 3 runs (spin-polarised, cell with vacuum): from 27 min to 33 min (both of those: 72 atoms, 8 k-points) on 16 vCPUs, summing to 89 min.", "Together these used 74 vCPU-hours and 20 s of an H100.", "These runs were for 4 cuts of its faces together."]}}